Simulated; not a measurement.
{"formula": "Ge2TeSe", "space_group": "Pm", "property": "point defect", "of": {"defect": "Ga on Ge's site", "site": ["Ge", "1a", 0, 0, 0]}, "method": {"name": "r²SCAN+rVV10 supercell at one k-point, searched from several starting structures in PBEsol, corrected for its size, and set against HSE06's band edges", "program": "VASP 6.6.1, with our DFT code for the band edges and the permittivity, and pydefect 0.10.1 for the correction", "known_error": "Twenty donors' levels were 0.15 eV from measured ones on average, but the seven deeper than 0.1 eV were 0.4 off and the worst 1.4; formation energies were 0.5 eV off for Schottky and Frenkel pairs, nearly all in halides, and a like calculation of neutral oxygen vacancies was 0.8 eV off; those tests had no host whose gap r²SCAN closes."}, "caution": "Some of these results are doubtful; see the notes after them.", "structure": {"cell": {"a": 4.276, "b": 4.045, "c": 5.91, "beta": 94.32}, "sites": [["Ge", "1a", 0, 0, 0], ["Ge", "1b", 0.4645, 0.5, 0.4688], ["Te", "1a", 0.9223, 0, 0.5162], ["Se", "1b", 0.3965, 0.5, 0.03]], "relaxed_in": "r²SCAN+rVV10", "starting_structure": "an ordered model of a disordered alloy, made by putting other elements into a structure from the Materials Project or the Crystallography Open Database and relaxing it with the learned potential PET-OMat"}, "values": {"host_band_gap_eV": 0.2, "stable_charges": [0, -1], "transition_levels": [{"charges": "0/-1", "above_valence_band_eV": 0.0, "below_conduction_band_eV": 0.2, "kind": "shallow acceptor"}], "formation_energy_with_fermi_level_at_valence_band_top_eV": {"+1": 0.95, "0": 0.53, "-1": 0.53}, "formation_energy_with_fermi_level_in_mid_gap_eV": 0.43, "growth_for_these_energies": {"favours_the_defect": "most", "chemical_potentials_from_elements_at_0_K_eV": {"Ga": -1.01, "Ge": 0.0}, "in_equilibrium_with": ["the phases into which the crystal would decompose, in its place", "elemental Ge", "solid GeTe from Alexandria", "solid Ga₂Se₃ from the Materials Project"]}}, "ground_state": {"method": "r²SCAN+rVV10", "program": "our DFT code", "energy_above_hull_meV_per_atom": 58, "magnetic_order": "none"}, "notes_on_the_results": {"notes": ["Charges from +1 to −1 were calculated, in a supercell of 48 atoms whose images lie 11.1 Å apart. There, at one mean-value k-point, away from Γ, VASP relaxed eight defect structures with PBEsol, and then, with r²SCAN+rVV10, the best at each charge that the defect held. A relaxation stops, often at its first step in the second functional, once it is predicted to gain under 4 meV more in the first or 8 meV in the second, and that gain is counted. One that runs out of steps may have up to 50 meV left. The size correction (after Kumagai and Oba) uses a static permittivity of 37 to 99 by axis, from our DFT code's perturbation theory with r²SCAN. That functional gives this crystal next to no gap, so the permittivity is a rough one, from a coarse k-mesh that avoids the points of high symmetry. Of two sites it is on the one that is lowest at a charge of −1, by 0.18 eV in PBEsol. Its other charges were started only there, and on another site its levels may differ.", "Aligned by the mean electrostatic potential, HSE06's valence-band top lies 0.05 eV below r²SCAN+rVV10's, and its conduction-band bottom 0.13 eV above r²SCAN+rVV10's, whose gap is 0.03 eV with the supercell's settings. Since its bands meet or nearly do, r²SCAN+rVV10's edges needn't be the same states as HSE06's, so whatever rests on them is rough. Spin–orbit coupling is left out, and may narrow that gap by up to a few tenths of an eV. Unless it is said below, a deep level stays put while those edges move, so its depth changes by that edge's shift.", "The level (0/−1) is shallow: no deeper state of its hole was found by a search that began in PBEsol, and a hydrogen-like model with a calculated band mass of 0.11 free-electron masses binds it by under 0.01 eV. No positive state was found to be stable in the gap (though the crossing (+1/−1) lies only 0.21 eV inside the valence band).", "At a charge of −1, it has 4 Se at 2.76 to 3.29 Å and 2 Te at 2.93 to 3.06 Å, where Ge had 4 Se at 2.64 to 3.29 Å and 2 Te at 2.85 to 3.09 Å.", "At a charge of +1 it or the atoms near it can rearrange, but the best such structure that was found misses being stable by 0.42 eV where it comes nearest: it has 2 Se at 2.47 to 2.53 Å and 2 Te at 2.69 Å, where Ge had 2 Se at 2.64 Å and 2 Te at 2.85 to 3.09 Å, and lies 0.5 Å off the site.", "These energies put the crystal 58 meV per atom above its competing phases of other formulas, so it is taken as level with them, which narrows the chemical potentials' range or fixes them.", "No growth is in equilibrium with so unstable a crystal. Its own atoms' chemical potentials are on average 0.06 eV higher than those that are used, and one element's may be several times that, which would shift the formation energies, but not the levels.", "With so narrow a gap in r²SCAN the bands are far from parabolic, so the band mass is rough, and so is a shallow level's depth. Only the nearest neighbours are listed, so longer bonds may be left out.", "The remaining notes are on the crystal's structure and ground state.", "The ground state's bands, in r²SCAN+rVV10, touch or overlap only slightly, and that functional can close a real gap."]}, "run_times": {"this_property": ["Our DFT code, r²SCAN single point, 2 runs (4 atoms): 5 s (90 k-points) and 8 s (350 k-points) on 4 vCPUs (AMD EPYC).", "Our DFT code, r²SCAN single point with band energies, 6 runs (4 atoms): from 6 s (216 k-points, bands at 20 k-points) to 15 s (216 k-points, bands at 339 k-points) on 4 vCPUs (AMD EPYC), summing to 53 s.", "Our DFT code, r²SCAN single point with band energies (4 atoms, 216 k-points, bands at 2,024 k-points): 24 s on 16 vCPUs (AMD EPYC).", "Our DFT code, HSE06 single point with band energies, 4 runs (4 atoms, 168 k-points): from 54 s (bands at 3 k-points) to 3.1 min (bands at 9 k-points) on 16 vCPUs, summing to 6.4 min.", "Our DFT code, r²SCAN DFPT permittivity and Born charges with their ground state (4 atoms, 72 k-points): 79 s on 4 vCPUs (AMD EPYC).", "Our DFT code, r²SCAN DFPT Γ-point phonons with their ground state (4 atoms, 72 k-points): 3.1 min on 4 vCPUs (AMD EPYC).", "pydefect, finite-size charge corrections, 7 runs: 3 s each on 4 vCPUs (AMD EPYC), summing to 21 s.", "Its runs, timed or not, include those on the perfect crystal, and any on an element, but not those behind its hull of competing phases."]}}